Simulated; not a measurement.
{"formula": "Na2BeB2O5", "space_group": "C2/c", "property": "point defect", "of": {"defect": "N on O's site", "site": ["O", "4e", 0, 0.4267, 0.25]}, "method": {"name": "DD-RSH-CAM supercell at one k-point, with the atoms held where r²SCAN left them after a search in PBEsol, and corrected for its size", "program": "VASP 6.6.1, with our DFT code for the band gap and the permittivities, and pydefect 0.10.1 for the correction", "known_error": "Four deep acceptors' levels were 0.4 to 1.2 eV deeper than measured."}, "notes": ["The remaining notes are on the crystal's structure and ground state.", "The gap in r²SCAN is typically 20 to 30% too narrow, by our tests."], "caution": "Some of these results are doubtful; see the notes after them.", "values": {"host_band_gap_eV": 9.64, "stable_charges": [3, 1, 0, -1], "further_charges_may_be_stable": true, "transition_levels": [{"charges": "+3/+1", "above_valence_band_eV": 1.93, "below_conduction_band_eV": 7.71}, {"charges": "+1/0", "above_valence_band_eV": 2.75, "below_conduction_band_eV": 6.89}, {"charges": "0/-1", "above_valence_band_eV": 5.36, "below_conduction_band_eV": 4.28}]}, "structure": {"cell": {"a": 5.782, "b": 8.143, "c": 8.868, "beta": 100.28}, "sites": [["Na", "8f", 0.0148, 0.1948, 0.0749], ["Be", "4e", 0, 0.7904, 0.25], ["B", "8f", 0.1652, 0.4928, 0.6768], ["O", "4e", 0, 0.4267, 0.25], ["O", "8f", 0.1559, 0.3277, 0.6588], ["O", "8f", 0.1697, 0.0888, 0.8722]], "relaxed_in": "r²SCAN", "starting_structure": "a measured one from the Crystallography Open Database"}, "ground_state": {"method": "r²SCAN", "program": "our DFT code", "energy_above_hull_meV_per_atom": 0, "magnetic_order": "none"}, "notes_on_the_results": {"notes": ["Charges from +3 to −1 were calculated, in a supercell of 80 atoms whose images lie 9.7 Å apart. There, at one mean-value k-point, away from Γ, VASP relaxed 19 defect structures with PBEsol, and then, with r²SCAN, the best at each charge that the defect held. A relaxation stops, often at its first step in the second functional, once it is predicted to gain under 4 meV more in the first or 8 meV in the second, and that gain is counted. One that runs out of steps may have up to 50 meV left. The size correction (after Kumagai and Oba) uses a static permittivity of 4.6 to 6.1 by axis. Of three sites it is on the one that is lowest at a charge of −1, by 0.71 and 0.76 eV in PBEsol. Its other charges were started only there, and on another site its levels may differ.", "VASP then ran DD-RSH-CAM on five of the defect's structures and on the perfect cell, with the atoms held. Those are the states that were stable in r²SCAN or might become so, and the hybrid hasn't tested any other charge. The valence-band top is the perfect cell's highest level, moved by r²SCAN's step from its k-point to the true top, and the gap of 9.6 eV is DD-RSH-CAM's by our DFT code. DD-RSH-CAM's share of exact exchange falls from 100% at short range to 42% at long range, which is the inverse of the crystal's electronic permittivity, and is half way between at 0.3 Å.", "As the Fermi level rises through the gap, the defect's charge goes from +3 to +1, then 0, then −1. (+3/+1) lies 1.93 eV above the valence-band top and 7.71 eV below the conduction-band bottom. It takes more than one electron at once (negative U), and there the charge +2 lies 0.67 eV higher. (+1/0) lies 2.75 eV above the valence-band top and 6.89 eV below the conduction-band bottom. (0/−1) lies 5.36 eV above the valence-band top and 4.28 eV below the conduction-band bottom.", "Counting from the valence-band top, the study from r²SCAN's energies, in HSE06's gap of 6.8 eV, has (+3/+1) at 0.10 eV; (+1/0) at 0.94 eV; (0/−1) at 3.32 eV. That puts (+3/+1) 6.66 eV, (+1/0) 5.82 eV and (0/−1) 3.44 eV below HSE06's conduction-band bottom.", "At a charge of −1, it has 2 B at 1.41 Å, where O had 2 B at 1.41 Å. At a charge of 0, with one unpaired electron and 79% of the atoms' spin on one N, it has 2 B at 1.43 Å, where O had 2 B at 1.41 Å. At a charge of +1, it has 2 B at 1.42 to 1.49 Å and 1 O at 1.70 Å, where O had 2 B at 1.41 Å, and lies 0.8 Å off the site. At a charge of +3, it has 1 O at 1.30 Å and 1 B at 1.50 Å, where O had 2 B at 1.41 Å (of which 1 B is now 3.25 Å away), and lies 1.6 Å off the site, and one O atom has moved 0.9 Å towards the defect's site.", "At a charge of +3, DD-RSH-CAM leaves a force of 2.3 eV/Å, net of any in the perfect cell, on an atom, so that state might gain up to some tenths of an eV by relaxing.", "No charge more positive than +3 was calculated, though it may reach one, so a level may be missing. Only the nearest neighbours are listed, so longer bonds may be left out.", "In r²SCAN another spin lay about as low at a charge of +1. The hybrid wasn't run with that spin, so such a charge may be more stable than it seems here.", "In the study in r²SCAN, the last hole at a charge of +3 and +1 is bound hardly more deeply, if at all, than one that traps itself in the perfect crystal, which gains 1.08 eV with its self-interaction avoided. So it may belong or pass to the host, and those charges may not be stable. In our tests on nine oxides of Zn, Cd or main-group metals, DD-RSH-CAM's gap was always wider than the measured one, by 0.7 eV on average. So this gap may be too wide, and levels may lie nearer one edge or both than is given."]}, "run_times": {"this_property": ["Our DFT code, r²SCAN DFPT permittivity and Born charges with their ground state (20 atoms, 42 k-points, further k-points of its own for the field's response): 11 s on 16 vCPUs (AMD EPYC).", "Our DFT code, RPA@r²SCAN dielectric matrix at one q-point with its ground state (20 atoms, 3 k-points, 857 empty bands, 150 eV screening cutoff): 12 s on 16 vCPUs (Intel Xeon).", "Our DFT code, DD-RSH-CAM single point (20 atoms, 30 k-points): 29 s on 16 vCPUs (Intel Xeon).", "Our DFT code, DD-RSH-CAM's screened stand-in single point with band energies (20 atoms, 30 k-points, bands at 2 k-points): 47 s on 16 vCPUs (Intel Xeon).", "Our DFT code, r²SCAN single point (20 atoms, 42 k-points): 16 s on 4 vCPUs (Intel Xeon).", "Our DFT code, HSE06 single point with band energies (20 atoms, 30 k-points, bands at 2 k-points): 78 s on 16 vCPUs (Intel Xeon).", "Our DFT code, r²SCAN single point with band energies (20 atoms, 108 k-points, bands at 4 k-points): 22 s on 4 vCPUs (Intel Xeon).", "Our DFT code, r²SCAN DFPT Γ-point phonons, permittivity and Born charges with their ground state (20 atoms, 42 k-points, further k-points of its own for the field's response): 41 s on 16 vCPUs (Intel Xeon).", "pydefect, finite-size charge corrections, 26 runs: 2 to 3 s each on 4 vCPUs (AMD EPYC), summing to 53 s.", "Its runs, timed or not, include those on the perfect crystal, and the semilocal search for the defect's structures."]}}